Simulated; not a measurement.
{"formula": "Sr4TiMo3O12", "space_group": "P2/m", "property": "electric field gradients and quadrupole couplings", "method": {"name": "r²SCAN+U (U = 1.4 eV on Ti and 2.7 eV on Mo)", "program": "dft", "known_error": "In our tests on 74 crystals, none a known magnet or with a U, 83 quadrupole couplings lay typically 10% from the measured ones, but small ones can be far off, and in four salts with nearly degenerate d orbitals Fe's Mössbauer splittings were mostly 1.6 to 3 times too large."}, "notes": ["The gradients are for atoms at rest. Vzz is the tensor's principal value of largest size. A coupling is the size of eQVzz/h, for the isotope's tabulated quadrupole moment Q (Stone, IAEA, INDC(NDS)-0833, 2021). A site's number counts its element's sites in the structure's order.", "The gradients are those of the magnetic state, whose order, uneven filling of the orbitals or slight distortion can give a site a gradient or an asymmetry that the structure's symmetry forbids. Where it makes a site's atoms differ, the largest is given. An NQR line leaves out the hyperfine field of that order, which would split it.", "The remaining notes are on the crystal's structure and ground state.", "The gap in r²SCAN+U may be too narrow, but a U on Mo or W can also open a gap in a crystal that is really a metal.", "r²SCAN+U can choose the wrong magnetic order, or give one to a crystal that really has none.", "With a U, an order of the d orbitals can distort a crystal far more than it really does."], "caution": "Some of these results are doubtful; see the notes after them.", "values": {"sites": {"Sr1": {"Vzz_1e21_V_per_m2": -3.02, "asymmetry": 0.46, "isotope": "87Sr", "quadrupole_coupling_size_MHz": 22.3, "highest_NQR_line_MHz": 3.65}, "Sr2": {"Vzz_1e21_V_per_m2": -3.22, "asymmetry": 0.77, "isotope": "87Sr", "quadrupole_coupling_size_MHz": 23.7, "highest_NQR_line_MHz": 3.76}, "Ti": {"Vzz_1e21_V_per_m2": 3.45, "asymmetry": 0.27, "Vzz_axis": "towards a neighbouring O", "isotope": "49Ti", "quadrupole_coupling_size_MHz": 20.6, "highest_NQR_line_MHz": 4.38}, "Mo1": {"Vzz_1e21_V_per_m2": -12.7, "asymmetry": 0.26, "isotope": "95Mo", "quadrupole_coupling_size_MHz": 6.77, "highest_NQR_line_MHz": 2.01}, "Mo2": {"Vzz_1e21_V_per_m2": -11.2, "asymmetry": 0.04, "isotope": "95Mo", "quadrupole_coupling_size_MHz": 5.94, "highest_NQR_line_MHz": 1.78}, "Mo3": {"Vzz_1e21_V_per_m2": 9.09, "asymmetry": 1.0, "isotope": "95Mo", "quadrupole_coupling_size_MHz": 4.84, "highest_NQR_line_MHz": 1.28}, "O1": {"Vzz_1e21_V_per_m2": 3.54, "asymmetry": 0.28, "isotope": "17O", "quadrupole_coupling_size_MHz": 2.19, "highest_NQR_line_MHz": 0.648}, "O2": {"Vzz_1e21_V_per_m2": 3.29, "asymmetry": 0.34, "isotope": "17O", "quadrupole_coupling_size_MHz": 2.03, "highest_NQR_line_MHz": 0.597}, "O3": {"Vzz_1e21_V_per_m2": -3.17, "asymmetry": 0.94, "isotope": "17O", "quadrupole_coupling_size_MHz": 1.96, "highest_NQR_line_MHz": 0.524}, "O4": {"Vzz_1e21_V_per_m2": 3.38, "asymmetry": 0.09, "isotope": "17O", "quadrupole_coupling_size_MHz": 2.09, "highest_NQR_line_MHz": 0.626}, "O5": {"Vzz_1e21_V_per_m2": 3.22, "asymmetry": 0.43, "isotope": "17O", "quadrupole_coupling_size_MHz": 1.99, "highest_NQR_line_MHz": 0.578}, "O6": {"Vzz_1e21_V_per_m2": 4.11, "asymmetry": 0.54, "isotope": "17O", "quadrupole_coupling_size_MHz": 2.55, "highest_NQR_line_MHz": 0.726}}}, "structure": {"cell": {"a": 5.598, "b": 8.019, "c": 5.617, "beta": 90.25}, "sites": [["Sr", "2i", 0, 0.2422, 0], ["Sr", "2l", 0.5, 0.2427, 0.5], ["Ti", "1c", 0, 0, 0.5], ["Mo", "1d", 0.5, 0, 0], ["Mo", "1e", 0.5, 0.5, 0], ["Mo", "1f", 0, 0.5, 0.5], ["O", "2j", 0.5, 0.2492, 0], ["O", "2k", 0, 0.2423, 0.5], ["O", "2m", 0.2191, 0, 0.2196], ["O", "2m", 0.2738, 0, 0.7116], ["O", "2n", 0.2112, 0.5, 0.7894], ["O", "2n", 0.2857, 0.5, 0.2948]], "relaxed_in": "r²SCAN+U (U = 1.4 eV on Ti and 2.7 eV on Mo)", "starting_structure": "a guess, made by putting other elements into another crystal's structure, and relaxing or resizing it with learned potentials"}, "ground_state": {"method": "r²SCAN+U", "program": "dft", "energy_above_hull_meV_per_atom": 1, "magnetic_order": "antiferromagnetic"}, "notes_on_the_results": {"notes": ["Where the asymmetry is near 1, Vzz's sign and axis say little.", "The remaining notes are on the crystal's structure and ground state.", "The crystal's structure is within 0.1 Å of space group P4/m.", "The crystal's relaxation began in space group P4/mmm with 20 atoms in the primitive cell, and didn't keep that symmetry.", "The electrons with a U may settle in several states, and this is the lowest that a search found in this cell."]}, "run_times": {"this_property": ["r²SCAN+U single point with electric field gradients (40 atoms, 90 k-points, spin-polarised): 43 s on 16 vCPUs (AMD EPYC)."]}}